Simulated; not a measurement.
{"formula": "MgGa2Se4", "space_group": "R-3m", "property": "large polarons", "method": {"name": "r²SCAN+rVV10, by Fröhlich's model and Feynman's solution of it, from the band masses, the Born charges and the vibrations at Γ, with the response to a field in r²SCAN", "program": "dft", "known_error": "In our tests on six simple semiconductors and halides, the electrons' coupling lay within 20% of the value that follows from measurements in five (listed by Devreese, arXiv:cond-mat/0004497) and was half of it in CuCl (whose measured phonon we took from memory), and holes, edges of d or f bands and compounds of Pb, Bi or Po weren't tested."}, "notes": ["Spin–orbit coupling is left out. Where an edge is made of the levels of Se, other than s levels, it can change that carrier's mass severalfold, and the other values change with the mass.", "Masses are in electron masses, at the polar phonons' energy from each band edge, and α is the Fröhlich coupling. The model leaves out short-range forces, which can trap a carrier whatever its α."], "caution": "Some of these results are doubtful; see the notes after them.", "values": {"electron_frohlich_coupling": 0.421, "electron_polaron_binding_meV": 13, "electron_polaron_mass_m_e": 0.15, "hole_frohlich_coupling": null, "hole_polaron_binding_meV": null, "hole_polaron_mass_m_e": null, "mean_longitudinal_polar_phonon_meV": 31}, "structure": {"cell": {"a": 3.885, "c": 38.583}, "sites": [["Mg", "3a", 0, 0, 0], ["Ga", "6c", 0, 0, 0.237], ["Se", "6c", 0, 0, 0.1243], ["Se", "6c", 0, 0, 0.2968]], "relaxed_in": "r²SCAN+rVV10", "starting_structure": "a calculated one from the Alexandria database"}, "ground_state": {"method": "r²SCAN+rVV10", "program": "dft", "energy_above_hull_meV_per_atom": 11, "magnetic_order": "none"}, "notes_on_the_results": {"notes": ["ε∞ is 6.31 and ε₀ is 9.57, and 1/ε∞ − 1/ε₀, as a mean over directions, is 0.0527. The longitudinal polar modes that screen most lie between 26 and 41 meV.", "Electrons, at Γ: the conductivity mass is 0.14, and α uses ⟨√m⟩² = 0.14. Summed over the polar modes, α is 0.42, and with a mean phonon of 31 meV the length √(ħ/2mω) is 29.2 Å. The polaron is bound by 13.2 meV, and its mass is 0.15.", "Holes, at Γ: the conductivity mass is 3.2, and α uses ⟨√m⟩² = 3.3, over 2 bands. Summed over the polar modes, α is 1.87, and with a mean phonon of 32 meV the length √(ħ/2mω) is 6.0 Å. The polaron is bound by 61.3 meV, and its mass is 5.1. With the band's anisotropy, the coupling is taken to add to the polaron's mass as α = 2.36 would in a round band. The bands' mixing, which is left out, would make the polaron heavier. By direction and band, the masses run from about 0.24 to 74 or more, so one mass stands for them only roughly. So heavy a carrier, with so short a length, may really be a small polaron, which this model doesn't describe. None of these numbers for the holes counts as a value, since in some directions their band turns back short of the energy at which its mass is fitted, which can make the conductivity mass several times too light.", "With so narrow a calculated gap, ε∞ and a light band's mass can be far off, and the polarons' values with them.", "The remaining notes are on the crystal's structure and ground state.", "The crystal lies 11 meV per atom above another structure of this formula, one built by analogy with a form of ZnGa₂Se₄, in space group I-4.", "At its size, the gap in r²SCAN+rVV10 is typically 20 to 40% too narrow, by our tests, and can be under half the real one."]}, "run_times": {"this_property": ["r²SCAN+rVV10 finite-difference Γ-point phonons with their ground state (7 atoms, 256 k-points): 50 s on 16 vCPUs (Intel Xeon).", "r²SCAN DFPT permittivity and Born charges with their ground state (7 atoms, 256 k-points, 800-point k-mesh for the density and further k-points of its own for the field's response): 41 s on 16 vCPUs (AMD EPYC).", "r²SCAN+rVV10 single point with band energies (7 atoms, 128 k-points, bands at 56 k-points): 16 s on 4 vCPUs (Intel Xeon).", "Together these used 25 vCPU-minutes."]}}